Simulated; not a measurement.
{"formula": "Sr2Co(BO3)2", "space_group": "C2/m", "property": "electric field gradients and quadrupole couplings", "method": {"name": "r²SCAN+U (U = 2.3 eV on Co)", "program": "dft", "known_error": "In our tests on 74 crystals, none a known magnet or with a U, 83 quadrupole couplings lay typically 10% from the measured ones, but small ones can be far off, and in four salts with nearly degenerate d orbitals Fe's Mössbauer splittings were mostly 1.6 to 3 times too large."}, "notes": ["The gradients are for atoms at rest. Vzz is the tensor's principal value of largest size. A coupling is the size of eQVzz/h, for the isotope's tabulated quadrupole moment Q (Stone, IAEA, INDC(NDS)-0833, 2021). A site's number counts its element's sites in the structure's order.", "The remaining notes are on the crystal's structure and ground state.", "In our tests on oxides, the gap in r²SCAN with a U missed measured ones by 0.5 eV on average, and was about as often too wide as too narrow.", "r²SCAN+U can choose the wrong magnetic order, or give one to a crystal that really has none."], "caution": "Some of these results are doubtful; see the notes after them.", "values": {"sites": {"Sr": {"Vzz_1e21_V_per_m2": 4.99, "asymmetry": 0.11, "isotope": "87Sr", "quadrupole_coupling_size_MHz": 36.8, "highest_NQR_line_MHz": 6.13}, "Co": {"Vzz_1e21_V_per_m2": 9.87, "asymmetry": 0.53, "isotope": "59Co", "quadrupole_coupling_size_MHz": 100, "highest_NQR_line_MHz": 20.9}, "B": {"Vzz_1e21_V_per_m2": 2.65, "asymmetry": 0.04, "Vzz_axis": "at 89° to its shortest bond (to O)", "isotope": "11B", "quadrupole_coupling_size_MHz": 2.6, "highest_NQR_line_MHz": 1.3}, "O1": {"Vzz_1e21_V_per_m2": -6.77, "asymmetry": 0.89, "isotope": "17O", "quadrupole_coupling_size_MHz": 4.19, "highest_NQR_line_MHz": 1.13}, "O2": {"Vzz_1e21_V_per_m2": -6.63, "asymmetry": 0.61, "isotope": "17O", "quadrupole_coupling_size_MHz": 4.11, "highest_NQR_line_MHz": 1.16}}}, "structure": {"cell": {"a": 9.06, "b": 5.142, "c": 6.119, "beta": 118.12}, "sites": [["Sr", "4i", 0.2077, 0, 0.6862], ["Co", "2a", 0, 0, 0], ["B", "4i", 0.4407, 0, 0.2377], ["O", "4i", 0.2721, 0, 0.1599], ["O", "8j", 0.0285, 0.269, 0.2752]], "relaxed_in": "r²SCAN+U (U = 2.3 eV on Co)", "starting_structure": "a calculated one from the Open Quantum Materials Database"}, "ground_state": {"method": "r²SCAN+U", "program": "dft", "energy_above_hull_meV_per_atom": 0, "magnetic_order": "antiferromagnetic"}, "notes_on_the_results": {"notes": ["By Löwdin's projections, B's p orbital along the axis of Vzz holds 0.55 electrons, and the two across it 0.65 each on average. These counts move charge from anions to cations, so they compare only between sites with like neighbours, and to about 0.03 electron. So small an imbalance says little about the gradient.", "The gradients are those of the magnetic state, whose order, uneven filling of the orbitals or slight distortion can give a site a gradient or an asymmetry that the structure's symmetry forbids. Where it makes a site's atoms differ, the largest is given. Vzz runs from −6.63 to −6.25 at O2. An NQR line leaves out the hyperfine field of that order, which would split it.", "Where the asymmetry is near 1, Vzz's sign and axis say little.", "The remaining notes are on the crystal's structure and ground state.", "The electrons with a U may settle in several states, and this is the lowest that a search found in this cell."]}, "run_times": {"this_property": ["r²SCAN+U single point with electric field gradients (22 atoms, 168 k-points, spin-polarised): 14 s on 16 vCPUs (AMD EPYC).", "r²SCAN+U single point (22 atoms, 168 k-points, spin-polarised): 26 s on 16 vCPUs (AMD EPYC).", "Together these used 11 vCPU-minutes."]}}